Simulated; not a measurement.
{"formula": "Y6GeSe4", "space_group": "Cmcm", "property": "electric field gradients and quadrupole couplings", "method": {"name": "r²SCAN+rVV10", "program": "dft", "known_error": "In our tests on 74 crystals, none a known magnet or with a U, 83 quadrupole couplings lay typically 10% from the measured ones, but small ones can be far off, and in four salts with nearly degenerate d orbitals Fe's Mössbauer splittings were mostly 1.6 to 3 times too large."}, "notes": ["The gradients are for atoms at rest. Vzz is the tensor's principal value of largest size. A coupling is the size of eQVzz/h, for the isotope's tabulated quadrupole moment Q (Stone, IAEA, INDC(NDS)-0833, 2021). A site's number counts its element's sites in the structure's order.", "The gradients are those of the magnetic state, whose order, uneven filling of the orbitals or slight distortion can give a site a gradient or an asymmetry that the structure's symmetry forbids. Where it makes a site's atoms differ, the largest is given. An NQR line leaves out the hyperfine field of that order, which would split it."], "caution": "Some of these results are doubtful; see the notes after them.", "structure": {"cell": {"a": 4.039, "b": 13.152, "c": 20.411}, "sites": [["Y", "4a", 0, 0, 0], ["Y", "4c", 0, 0.1708, 0.25], ["Y", "8f", 0, 0.2681, 0.5984], ["Y", "8f", 0, 0.4418, 0.1683], ["Ge", "4c", 0, 0.828, 0.25], ["Se", "8f", 0, 0.0841, 0.1253], ["Se", "8f", 0, 0.3574, 0.0371]], "relaxed_in": "r²SCAN+rVV10", "starting_structure": "a guess, made by putting other elements into a known structure and scaling its cell"}, "values": {"sites": {"Y1": {"Vzz_1e21_V_per_m2": -2.46, "asymmetry": 0.15}, "Y2": {"Vzz_1e21_V_per_m2": -2.05, "asymmetry": 0.5}, "Y3": {"Vzz_1e21_V_per_m2": 1.63, "asymmetry": 0.31}, "Y4": {"Vzz_1e21_V_per_m2": 2.61, "asymmetry": 0.76}, "Ge": {"Vzz_1e21_V_per_m2": -7.54, "asymmetry": 0.92, "Vzz_axis": "along a", "isotope": "73Ge", "quadrupole_coupling_size_MHz": 35.8, "highest_NQR_line_MHz": 5.53}, "Se1": {"Vzz_1e21_V_per_m2": -3.16, "asymmetry": 0.02}, "Se2": {"Vzz_1e21_V_per_m2": 1.98, "asymmetry": 0.45}}}, "ground_state": {"method": "r²SCAN+rVV10", "program": "dft", "energy_above_hull_meV_per_atom": 56, "magnetic_order": "ferromagnetic", "kind_of_order_is_decided_in_this_method": false}, "notes_on_the_results": {"notes": ["By Löwdin's projections, Ge's p orbital along the axis of Vzz holds 1.15 electrons, and the two across it 1.11 each on average. These counts move charge from anions to cations, so they compare only between sites with like neighbours, and to about 0.03 electron. In our tests an imbalance of under 0.2 electron followed the gradient poorly.", "At Y1, Y2, Y3, Y4, Se1 and Se2, a coarser mesh of k-points may change the gradient by up to a quarter, or by 0.04 × 10²¹ V/m² where it is small.", "Where the asymmetry is near 1, Vzz's sign and axis say little.", "The remaining notes are on the crystal's structure and ground state.", "The magnetic order is undecided, since a rougher run with opposed spins, which are slight within the atomic spheres, ended near or below parallel spins and wasn't followed up. DFT often gives a metal weak moments that the real one lacks, so this one's may not be real."]}, "run_times": {"this_property": ["r²SCAN+rVV10 single point with electric field gradients, 2 runs (22 atoms, spin-polarised): 4.0 min (160 k-points) and 5.5 min (384 k-points) on 16 vCPUs (Intel Xeon).", "r²SCAN+rVV10 single point (22 atoms, 160 k-points, spin-polarised): 3.0 min on 16 vCPUs (Intel Xeon).", "Together these used 3.3 vCPU-hours."]}}